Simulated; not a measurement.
{"formula": "C32H22Cd2N6O14", "space_group": "P-1", "property": "orbital make-up of the electronic states", "method": {"name": "r²SCAN+rVV10, with Löwdin's projections of the states", "program": "our DFT code", "known_error": "In our tests on 61 crystals, our DFT code and VASP agreed within 0.05 eV on a centre and 1 point on a share nine times in ten, but another choice of orbitals often changes a share by 10 to 60% of itself, and typically moves a centre by 0.1 eV, or by 0.3 for an early metal's d and 0.7 for a metal's p."}, "notes": ["Our DFT code projects the states on free atoms' orbitals, made orthogonal by Löwdin's method, and our own script averages over energy, so counts and shares are approximate.", "A shell's centre is the mean energy of the middle 80% of its filled states, over all its element's atoms, and its marks are the means around their 10% and 90% points. Its count includes its share of the bonds, so a formally empty shell has one too.", "In our tests against measurement (in arXiv:1505.05245 and arXiv:2007.11150), r²SCAN put the d states of Zn and Cd 1.6 to 3.2 eV too high.", "Energies are from the valence-band top, and states are counted down to −12 eV, or −17 for Cd 4d. A shell may have gaps between its marks, so its centre is a mean and needn't be a level. Weight in a distant band can pull a mark far out, and the centre too.", "The shares of the highest filled and the lowest empty state are means over any states that are degenerate with them. Those within 0.3 eV can differ, since a flatter band nearby can outweigh that state.", "The rest of the states lies in shells that aren't named, such as most elements' outer s, or in no orbital, as between the atoms. Most metals' empty p shells aren't projected on, so their neighbours' counts and shares take in part of that weight.", "The remaining notes are on the crystal's structure and ground state.", "The gap in r²SCAN+rVV10 is typically 20 to 30% too narrow, by our tests."], "caution": "Some of these results are doubtful; see the notes after them.", "values": {"filled_shells": {"Cd 4d": {"electrons_per_atom": 10.0, "centre_eV": -5.91, "lower_mark_eV": -7.0, "upper_mark_eV": -4.1}, "C 2p": {"electrons_per_atom": 2.6, "centre_eV": -4.99, "lower_mark_eV": -9.6, "upper_mark_eV": -1.3}, "O 2p": {"electrons_per_atom": 4.6, "centre_eV": -2.94, "lower_mark_eV": -7.5, "upper_mark_eV": -0.4}, "N 2p": {"electrons_per_atom": 3.0, "centre_eV": -5.43, "lower_mark_eV": -10.2, "upper_mark_eV": -0.7}, "H 1s": {"electrons_per_atom": 0.7, "centre_eV": -5.53, "lower_mark_eV": -9.9, "upper_mark_eV": -2.9}}, "shares_within_0.3_eV_of_the_valence_band_top_percent": {"O 2p": 73, "N 2p": 12, "C 2p": 7, "Cd 4d": 3, "H 1s": 3, "the rest": 2}, "shares_within_0.3_eV_of_the_conduction_band_bottom_percent": {"O 2p": 42, "C 2p": 29, "N 2p": 26, "the rest": 3}, "shares_of_the_highest_filled_state_percent": {"O 2p": 40, "N 2p": 32, "C 2p": 14, "H 1s": 7, "Cd 4d": 4, "the rest": 3}, "shares_of_the_lowest_empty_state_percent": {"O 2p": 44, "C 2p": 28, "N 2p": 26, "the rest": 2}}, "structure": {"cell": {"a": 8.391, "b": 10.138, "c": 10.331, "alpha": 108.31, "beta": 95.06, "gamma": 102.06}, "sites": [["Cd", "2i", 0.0283, 0.0919, 0.3726], ["C", "2i", 0.0467, 0.8085, 0.2785], ["C", "2i", 0.0663, 0.5623, 0.2795], ["C", "2i", 0.0849, 0.317, 0.2814], ["C", "2i", 0.0932, 0.6692, 0.2198], ["C", "2i", 0.1142, 0.4352, 0.2213], ["C", "2i", 0.1699, 0.6501, 0.1033], ["C", "2i", 0.1945, 0.4173, 0.1073], ["C", "2i", 0.2224, 0.526, 0.0513], ["C", "2i", 0.328, 0.0561, 0.8219], ["C", "2i", 0.3316, 0.8751, 0.6219], ["C", "2i", 0.3796, 0.5698, 0.5663], ["C", "2i", 0.4267, 0.4456, 0.5993], ["C", "2i", 0.4197, 0.2117, 0.4347], ["C", "2i", 0.4221, 0.02, 0.2092], ["C", "2i", 0.4918, 0.0689, 0.8709], ["C", "2i", 0.4952, 0.8801, 0.6637], ["O", "2i", 0.0243, 0.849, 0.4027], ["O", "2i", 0.0136, 0.3324, 0.3855], ["O", "2i", 0.0387, 0.8821, 0.2015], ["O", "2i", 0.1355, 0.2072, 0.2242], ["O", "2i", 0.2977, 0.153, 0.475], ["O", "2i", 0.3344, 0.6056, 0.8848], ["O", "2i", 0.3554, 0.3976, 0.8887], ["N", "2i", 0.2502, 0.9611, 0.6992], ["N", "2i", 0.31, 0.5084, 0.9333], ["N", "2i", 0.4856, 0.3539, 0.4839], ["H", "2i", 0.0087, 0.5771, 0.3715], ["H", "2i", 0.1871, 0.7315, 0.0554], ["H", "2i", 0.2336, 0.3199, 0.0644], ["H", "2i", 0.2549, 0.1221, 0.8808], ["H", "2i", 0.2625, 0.8, 0.5234], ["H", "2i", 0.2679, 0.5301, 0.4885], ["H", "2i", 0.3209, 0.3808, 0.6235], ["H", "2i", 0.2941, 0.0136, 0.1746], ["H", "2i", 0.3531, 0.6417, 0.66], ["H", "2i", 0.4503, 0.8526, 0.029], ["H", "2i", 0.4748, 0.5127, 0.3108]], "relaxed_in": "r²SCAN+rVV10", "starting_structure": "a measured one from the Crystallography Open Database"}, "ground_state": {"method": "r²SCAN+rVV10", "program": "our DFT code", "energy_above_hull_meV_per_atom": 298, "magnetic_order": "none"}, "notes_on_the_results": {"notes": ["What a shell has below the lowest energy that is counted, as in the 2s bands of N, O and F, is left out, so its count can be short. That limit may run through a band here, so the marks and centres of N 2p may depend on it.", "The remaining notes are on the crystal's structure and ground state.", "Its volume ends 5% smaller than in the measured structure from which it began. The calculation leaves out thermal and zero-point expansion."]}, "run_times": {"this_property": ["Our DFT code, r²SCAN+rVV10 single point with density of states (76 atoms, 3×3×3 k-mesh, 252-point k-mesh for the density of states): 5.9 min on 16 vCPUs (Intel Xeon)."]}}